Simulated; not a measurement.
{"formula": "SrCaAu4", "space_group": "P6/mmm", "property": "surface energy and work function", "of": {"face": "(1 0 -1 0)", "termination": "2 Au, with SrCa at 1.36 Å beneath it as cut"}, "method": {"name": "r²SCAN on a slab", "program": "dft", "known_error": "In our r²SCAN tests, work functions were 0.2 eV too low on average and up to 0.7 (37 faces of 16 crystals), and five elements' mean surface energies within 21% of measurement; compounds' are untested."}, "notes": ["The surface stress is rough: in our test on one face of a metal, it went from 0.8 to 1.9 N/m with the mesh and the thickness.", "The cut breaks 11.4 Au–Au (2.73 Å), 11.4 Ca–Au (3.21 Å) and 11.4 Sr–Au (3.41 Å) bonds per nm², for the two new faces together.", "The slab is bare and stoichiometric. A learned potential (PET-OMat) chose its cut and starting positions, from which r²SCAN relaxed it, with its middle held. A reconstruction may have been missed, and no other thickness was tried.", "The values leave out spin–orbit coupling."], "caution": "The crystal's structure or ground state is in some doubt; see the notes after the results.", "values": {"surface_energy_J_per_m2": 0.89, "work_function_eV": 4.27, "tensile_surface_stress_averaged_over_directions_N_per_m": 1.1, "outer_atoms_move_out_from_slab_middle_A": {"Au": -0.07}}, "structure": {"cell": {"a": 4.724, "c": 7.453}, "sites": [["Sr", "1a", 0, 0, 0], ["Ca", "1b", 0, 0, 0.5], ["Au", "4h", "1/3", "2/3", 0.2738]], "relaxed_in": "r²SCAN", "starting_structure": "a guess, made by putting other elements into another crystal's structure, and relaxing or resizing it with learned potentials", "slab": {"atoms": 24, "thickness_A": 16.4, "surface_cell": {"a": 4.72, "b": 7.45, "gamma": 90.0}}}, "ground_state": {"method": "r²SCAN", "program": "dft", "energy_above_hull_meV_per_atom": 5, "magnetic_order": "none"}, "notes_on_the_results": {"notes": ["The remaining notes are on the crystal's structure and ground state.", "Learned potentials relaxed some other structures of this formula and put them higher, and DFT didn't calculate them, so one may still be lower."]}, "run_times": {"this_property": ["The learned potential PET-OMat, first guess at the structure, which DFT may not use (6 atoms): 6 s on 4 vCPUs (Intel Xeon).", "The learned potential PET-OMat, screening and relaxations of candidate slabs, 3 runs (at most 112 atoms): from 23 s (1 face) to 3.0 min (13 faces) on 16 vCPUs, summing to 4.4 min.", "r²SCAN relaxation in a fixed cell, 4 runs (cell with vacuum): from 17 s (12 atoms, 64 k-points, 4 steps) to 84 s (30 atoms, 32 k-points, 4 steps) on 16 vCPUs, summing to 2.4 min.", "r²SCAN single point, 4 runs: from 13 s (12 atoms, 756 k-points) to 49 s (24 atoms, 96 k-points, cell with vacuum) on 16 vCPUs (AMD EPYC), summing to 2.6 min.", "r²SCAN single point, 4 runs: from 31 s (6 atoms, 1,296 k-points) to 2.0 min (6 atoms, 1,536 k-points) on 4 vCPUs (Intel Xeon), summing to 5.5 min.", "Together these used 2.9 vCPU-hours.", "These runs were for 4 cuts of its faces together."]}}